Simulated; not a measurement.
{"formula": "HfNiB3", "space_group": "Cmcm", "property": "relaxed structure and formation energy", "method": {"name": "r²SCAN", "program": "dft", "known_error": "On magnetic metals in our tests, it missed measured formation enthalpies by 0.08 eV per atom and volumes by 2% on average. Its competing phases and elements may have used any of our builds. Put on one zero, their energies agreed within 0.13 meV per atom in nine of ten, but about one magnetic run in fifty ended in another state."}, "notes": ["A learned potential took the relaxation's first steps, and DFT finished it. No distortion of lower symmetry was looked for, except any that an order of spins or orbitals brings, so the crystal may be unstable against one.", "The values with spin–orbit coupling rest on a further run, with no atom moved and the spins started along c. All the others leave it out.", "The hull is built from a list of measured and predicted phases of these elements, in the same method. Most of those were relaxed by a learned potential and then loosely by DFT, which in a few left the potential's cell as it was.", "In our tests the cohesive energies of 22 transition metals missed by 0.4 eV per atom on average, and a compound carries its elements' errors in proportion.", "The states at the Fermi level are averaged over about 0.1 eV.", "A label such as B1 counts that element's sites, in the structure's order.", "The formation energy is relative to hcp Hf, ferromagnetic fcc Ni and α-rhombohedral B.", "Our list of phases has no other structure of this formula, so none was compared."], "caution": "Some of these results are doubtful; see the notes after them.", "structure": {"cell": {"a": 3.347, "b": 17.904, "c": 3.09}, "sites": [["Hf", "4c", 0, 0.0778, 0.25], ["Ni", "4c", 0, 0.7922, 0.25], ["B", "4c", 0, 0.3705, 0.25], ["B", "4c", 0, 0.475, 0.25], ["B", "4c", 0, 0.6787, 0.25]], "relaxed_in": "r²SCAN", "before_relaxation": {"source": "a calculated one from the Alexandria database", "space_group": "Cmcm", "cell": {"a": 3.36, "b": 17.982, "c": 3.103}, "sites": [["Hf", "4c", 0, 0.0776, 0.25], ["Ni", "4c", 0, 0.7922, 0.25], ["B", "4c", 0, 0.3705, 0.25], ["B", "4c", 0, 0.4752, 0.25], ["B", "4c", 0, 0.678, 0.25]]}}, "values": {"formation_energy_eV_per_atom": -0.644, "energy_above_hull_meV_per_atom": 97, "cohesive_energy_eV_per_atom": 6.56, "band_gap_eV": 0.0, "states_at_fermi_level_per_eV_per_atom": 0.27, "unenhanced_sommerfeld_coefficient_mJ_per_K2_per_mol_of_atoms": 0.64, "density_g_per_cm3": 9.67, "volume_Å3_per_atom": 9.26, "magnetic_order": "antiferromagnetic", "kind_of_order_is_decided_in_this_method": false, "net_moment_μB_per_formula_unit": 0.0, "formation_energy_with_spin_orbit_eV_per_atom": -0.644, "band_gap_with_spin_orbit_eV": 0.0, "states_at_fermi_level_with_spin_orbit_per_eV_per_atom": 0.28, "dimensions_of_bonding": 3, "is_polar": false, "nearest_neighbours_Å": {"B–B": 1.78, "Ni–B": 2.03, "Hf–B": 2.46}, "neighbours": {"Hf": "12 B (6 at 2.46, 4 at 2.47 and 2 at 2.49 Å), 2 Ni at 2.79 Å and 6 Hf (2 at 3.09, 2 at 3.18 and 2 at 3.35 Å)", "Ni": "7 B (1 at 2.03, 2 at 2.18 and 4 at 2.34 Å), 4 Ni at 2.73 Å and 2 Hf at 2.79 Å", "B1": "3 B (2 at 1.78 and 1 at 1.87 Å), 2 Ni at 2.18 Å and 4 Hf at 2.46 Å", "B2": "3 B (2 at 1.79 and 1 at 1.87 Å) and 6 Hf (4 at 2.47 and 2 at 2.49 Å)", "B3": "2 B at 1.78 Å (121° apart), 5 Ni (1 at 2.03 and 4 at 2.34 Å) and 2 Hf at 2.46 Å"}, "lowest_mixture_of_other_formulas": [{"formula": "HfB2", "space_group": "P6/mmm", "share_of_atoms": 0.6, "formation_energy_eV_per_atom": -1.07, "structure_is_from": "the Materials Project"}, {"formula": "Ni4B3", "space_group": "Pnma", "share_of_atoms": 0.35, "formation_energy_eV_per_atom": -0.283, "structure_is_from": "the Materials Project"}, {"formula": "B", "share_of_atoms": 0.05}], "energy_above_that_mixture_meV_per_atom": 97}, "notes_on_the_results": {"notes": ["The magnetic order is undecided, since the lowest states are too close to rank with confidence. DFT often gives a metal weak moments that the real one lacks, so this one's may not be real.", "Its electrons could fill whole bands, but these overlap the next by at least 1.26 eV."]}, "run_times": {"relaxation_and_ground_state": ["The learned potential PET-OMat, first guess at the structure, which DFT may not use (10 atoms): 10 s on 4 vCPUs (AMD EPYC).", "r²SCAN single point, 5 runs (10 atoms): from 9 s (96 k-points, spin-polarised) to 19 s (336 k-points, spin-polarised, light settings) on 4 vCPUs, summing to 70 s.", "r²SCAN single point, 5 runs (spin-polarised): from 12 s (20 atoms, 168 k-points, light settings) to 64 s (40 atoms, 120 k-points, light settings) on 16 vCPUs (AMD EPYC), summing to 2.0 min.", "r²SCAN relaxation (10 atoms, 480 k-points, spin-polarised, 6 steps): 14 s on 16 vCPUs (AMD EPYC).", "r²SCAN single point (10 atoms, 336 k-points, spin-polarised, light settings): 4.4 min on 4 vCPUs (Intel Xeon).", "r²SCAN single point, 5 runs (20 atoms, spin-polarised, light settings): from 24 s to 82 s (both of those: 168 k-points) on 16 vCPUs (AMD EPYC), summing to 4.7 min.", "r²SCAN single point with band energies (20 atoms, 480 k-points, bands at 246 k-points, spin-polarised): 54 s on 16 vCPUs (AMD EPYC).", "r²SCAN single point with density of states (20 atoms, 98 k-points, 784-point k-mesh for the density of states, spin-polarised): 30 s on 16 vCPUs (AMD EPYC).", "r²SCAN+SOC single point with density of states (20 atoms, 98 k-points, 784-point k-mesh for the density of states): 2.1 min on 16 vCPUs (Intel Xeon).", "Together these used 3.2 vCPU-hours."]}}